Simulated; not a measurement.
{"formula": "Be2PN3", "space_group": "Cmc2_1", "property": "point defect", "of": {"defect": "Cu on Be's site"}, "method": {"name": "HSE06 supercell at one k-point, with the atoms held where r²SCAN left them after a search in PBEsol, and corrected for its size", "program": "VASP 6.6.1, with our DFT code for the band gap and the permittivities, and pydefect 0.10.1 for the correction"}, "notes": ["Charges from +3 to −3 were calculated, in a supercell of 96 atoms whose images lie 9.7 Å apart. There, at one mean-value k-point, away from Γ, VASP relaxed 22 defect structures with PBEsol, and then, with r²SCAN, the best at each charge that the defect held. A relaxation stops, often at its first step in the second functional, once it is predicted to gain under 4 meV more in the first or 8 meV in the second, and that gain is counted. One that runs out of steps may have up to 50 meV left. The size correction (after Kumagai and Oba) uses a static permittivity of 8.3 to 9.4 by axis.", "Where Cu has a partly filled d or f shell, its levels are less sure, since its structures and spins come from semilocal functionals, and a hybrid too can misplace such a shell.", "Each charge's spin was chosen at a k-point that splits degenerate levels, and in PBEsol unless another came close there, so a higher one may be the true one. Only the nearest neighbours are listed, so longer bonds may be left out.", "The remaining notes are on the crystal's structure and ground state.", "The gap in r²SCAN is typically 20 to 30% too narrow, by our tests."], "caution": "Some of these results are doubtful; see the notes after them.", "values": {"host_band_gap_eV": 6.33, "stable_charges": [1, 0, -1], "transition_levels": [{"charges": "+1/0", "above_valence_band_eV": 0.71, "below_conduction_band_eV": 5.62}, {"charges": "0/-1", "above_valence_band_eV": 2.79, "below_conduction_band_eV": 3.54}]}, "structure": {"cell": {"a": 8.428, "b": 4.873, "c": 4.564}, "sites": [["Be", "8b", 0.1714, 0.1613, 0], ["P", "4a", 0, 0.3236, 0.484], ["N", "4a", 0, 0.3509, 0.8554], ["N", "8b", 0.16, 0.1733, 0.3794]], "relaxed_in": "r²SCAN", "starting_structure": "a calculated one, made by putting other elements into a structure from the Materials Project or the Crystallography Open Database and relaxing it with the learned potential PET-OMat"}, "ground_state": {"method": "r²SCAN", "program": "our DFT code", "energy_above_hull_meV_per_atom": 0, "magnetic_order": "none"}, "notes_on_the_results": {"notes": ["VASP then ran HSE06 on six of the defect's structures and on the perfect cell, with the atoms held. Those are the states that were stable in r²SCAN or might become so, with any other spin that lay lowest in PBEsol but that neither of the two could hold, and the hybrid hasn't tested any other charge. The valence-band top is the perfect cell's highest level, moved by r²SCAN's step from its k-point to the true top, and the gap of 6.3 eV is HSE06's by our DFT code.", "As the Fermi level rises through the gap, the defect's charge goes from +1 to 0, then −1. (+1/0) lies 0.71 eV above the valence-band top and 5.62 eV below the conduction-band bottom. (0/−1) lies 2.79 eV above the valence-band top and 3.54 eV below the conduction-band bottom.", "Counting from the valence-band top, the study from r²SCAN's energies, in the same gap, has (+2/+1) at 0.12 eV; (+1/0) at 1.21 eV; (0/−1) at 2.87 eV.", "At a charge of −1, it has 4 N at 1.92 to 2.02 Å, where Be had 4 N at 1.72 to 1.84 Å. At a charge of 0, with one unpaired electron and 72% of the atoms' spin on one Cu, it has 4 N at 1.89 to 2.03 Å, where Be had 4 N at 1.72 to 1.84 Å. At a charge of +1, with two unpaired electrons and 46% of the atoms' spin on one Cu, it has 4 N at 1.87 to 1.96 Å, where Be had 4 N at 1.72 to 1.84 Å.", "HSE06 often makes so wide a gap too narrow, by a few tenths of an eV or, in the widest, by over 2 eV, so levels may lie further from one edge or both than is given, and one just inside the true gap may be missed."], "on_the_method": {"known_error": "Only two deep acceptors' levels were checked, which were 0.06 and 0.13 eV deeper than measured."}}, "run_times": {"this_property": ["Our DFT code, r²SCAN single point (12 atoms, 90 k-points): 3 s on 4 vCPUs (AMD EPYC 9R45).", "Our DFT code, HSE06 single point with band energies (12 atoms, 64 k-points, bands at 4 k-points): 15 s on 16 vCPUs (AMD EPYC).", "Our DFT code, r²SCAN single point with band energies (12 atoms, 216 k-points, bands at 4 k-points): 4 s on 4 vCPUs (AMD EPYC 9R45).", "Our DFT code, r²SCAN DFPT Γ-point phonons, permittivity and Born charges with their ground state (12 atoms, 90 k-points, further k-points of its own for the field's response): 14 s on 16 vCPUs (AMD EPYC).", "pydefect, finite-size charge corrections, 40 runs: 2 s each on 4 vCPUs, summing to 80 s.", "Its runs, timed or not, include those on the perfect crystal, and the semilocal search for the defect's structures."]}}